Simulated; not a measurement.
{"formula": "Mg2Pt2Zn3", "space_group": "C2/m", "property": "relaxed structure and formation energy", "method": {"name": "r²SCAN", "program": "our DFT code", "known_error": "On alloys and other crystals with few anions or none in our tests, it missed measured formation enthalpies by 0.05 eV per atom and volumes by 1.5% on average. Its competing phases and elements may have used any of our builds. Put on one zero, their energies agreed within 0.13 meV per atom in nine of ten, but about one magnetic run in fifty ended in another state."}, "notes": ["A learned potential took the relaxation's first steps, and DFT finished it. No distortion of lower symmetry was looked for, except any that an order of spins or orbitals brings, so the crystal may be unstable against one.", "The values with spin–orbit coupling rest on a further run, with no atom moved. All the others leave it out. In our tests on six compounds, our DFT code and VASP differed by 0.01 eV per atom on average in the coupling's effect on the formation energy.", "The hull is built from a list of measured and predicted phases of these elements, in the same method. Most of those were relaxed by a learned potential and then loosely by DFT, which in a few left the potential's cell as it was.", "In our tests the cohesive energies of 22 transition metals missed by 0.4 eV per atom on average, and a compound carries its elements' errors in proportion.", "The states at the Fermi level are averaged over about 0.1 eV.", "A label such as Zn1 counts that element's sites, in the structure's order.", "The formation energy is relative to hcp Mg, fcc Pt and hcp Zn.", "Our list of phases has no other structure of this formula, so none was compared."], "structure": {"cell": {"a": 9.206, "b": 4.102, "c": 6.525, "beta": 110.68}, "sites": [["Mg", "4i", 0.3509, 0, 0.216], ["Pt", "4i", 0.3557, 0, 0.7956], ["Zn", "2a", 0, 0, 0], ["Zn", "4i", 0.1239, 0, 0.4422]], "relaxed_in": "r²SCAN", "before_relaxation": {"source": "a calculated one from the Alexandria database", "space_group": "C2/m", "cell": {"a": 9.297, "b": 4.096, "c": 6.644, "beta": 109.68}, "sites": [["Mg", "4i", 0.3529, 0, 0.2148], ["Pt", "4i", 0.3534, 0, 0.7966], ["Zn", "2a", 0, 0, 0], ["Zn", "4i", 0.1265, 0, 0.4449]]}}, "values": {"formation_energy_eV_per_atom": -0.569, "energy_above_hull_meV_per_atom": 37, "cohesive_energy_eV_per_atom": 3.31, "band_gap_eV": 0.0, "states_at_fermi_level_per_eV_per_atom": 0.34, "unenhanced_sommerfeld_coefficient_mJ_per_K2_per_mol_of_atoms": 0.81, "density_g_per_cm3": 9.14, "volume_Å3_per_atom": 16.47, "magnetic_order": "none", "formation_energy_with_spin_orbit_eV_per_atom": -0.549, "band_gap_with_spin_orbit_eV": 0.0, "states_at_fermi_level_with_spin_orbit_per_eV_per_atom": 0.35, "dimensions_of_bonding": 3, "is_polar": false, "nearest_neighbours_Å": {"Pt–Zn": 2.53, "Mg–Pt": 2.73}, "neighbours": {"Mg": "4 Pt (1 at 2.73, 1 at 2.76 and 2 at 2.78 Å) and 8 Zn at 2.95 to 3.17 Å", "Pt": "5 Zn (1 at 2.53, 2 at 2.55 and 2 at 2.62 Å), 4 Mg (1 at 2.73, 1 at 2.76 and 2 at 2.78 Å) and 1 Pt at 3.03 Å", "Zn1": "4 Pt at 2.55 Å, 2 Zn at 2.70 Å and 6 Mg (2 at 3.03 and 4 at 3.07 Å)", "Zn2": "3 Pt (1 at 2.53 and 2 at 2.62 Å), 4 Zn (1 at 2.64, 1 at 2.70 and 2 at 2.99 Å) and 5 Mg (1 at 2.95, 2 at 2.98 and 2 at 3.17 Å)"}, "shortest_distances_of_other_pairs_Å": {"Mg–Mg": 3.45}, "lowest_mixture_of_other_formulas": [{"formula": "MgPtZn", "space_group": "Imma", "share_of_atoms": 0.643, "formation_energy_eV_per_atom": -0.683, "structure_is_by_analogy": true}, {"formula": "Mg2PtZn3", "space_group": "R-3m", "share_of_atoms": 0.214, "formation_energy_eV_per_atom": -0.485, "structure_is_from": "Alexandria"}, {"formula": "PtZn3", "space_group": "I4/mmm", "share_of_atoms": 0.143, "formation_energy_eV_per_atom": -0.441, "structure_is_from": "the Materials Project"}], "energy_above_that_mixture_meV_per_atom": 37}, "notes_on_the_results": {"notes": ["The relaxed crystal is itself among the listed phases, one from Alexandria.", "No lower state came from starting with parallel or opposed spins."]}, "run_times": {"relaxation_and_ground_state": ["The learned potential PET-MAD, first guess at the structure, which DFT may not use (7 atoms): 15 s on 4 vCPUs (AMD EPYC).", "Our DFT code, r²SCAN single point, 6 runs (7 atoms): from 9 s (288 k-points, light settings) to 19 s (288 k-points, spin-polarised, light settings) on 4 vCPUs (AMD EPYC), summing to 82 s.", "Our DFT code, r²SCAN single point, 5 runs: from 7 s to 12 s (both of those: 14 atoms, 144 k-points, spin-polarised, light settings) on 16 vCPUs (AMD EPYC), summing to 50 s.", "Our DFT code, r²SCAN relaxation, 2 runs (7 atoms): 11 s (384 k-points, 7 steps) and 18 s (800 k-points, 6 steps) on 16 vCPUs (AMD EPYC).", "Our DFT code, r²SCAN single point with band energies (7 atoms, 400 k-points, bands at 546 k-points): 13 s on 16 vCPUs (AMD EPYC).", "Our DFT code, r²SCAN single point with density of states (7 atoms, 192 k-points, 1,536-point k-mesh for the density of states): 7 s on 16 vCPUs (AMD EPYC).", "Our DFT code, r²SCAN+SOC single point with density of states (7 atoms, 192 k-points, 1,536-point k-mesh for the density of states): 26 s on 16 vCPUs (AMD EPYC).", "Together these used 40 vCPU-minutes."]}}